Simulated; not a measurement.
{"material": "HfO2 with Sr on 6.25% of the cation sites and compensating vacancies on 3.12% of the O sites, with the dopants filling adjacent cation planes in turn, normal to the polar phase's c axis, stress-free", "wanted": "its permittivity, stiffness and piezoelectric constants", "series": ["HfO2 with 2 Sr on cation sites and 2 anion vacancies, in a cell of 32 formula units, stress-free: the dopants' arrangement changes"], "method": "Plane-wave PAW DFT in our DFT code, at 0 K, in a neutral periodic cell of 32 formula units, Hf30Sr2O62, with a smooth cutoff centred at 570 eV (510 in HSE06). Structures were searched with the learned potential PET-MAD, and relaxed on the forces of r²SCAN+rVV10. Vacancies and guest anions are on the lowest sites that a search of each stress-free phase found. The search for the tetragonal phase leans against forms in which Hf and Zr lose their eighth bond, so such a form can lie lower. The cell's edges are relaxed and its angles held, but for the monoclinic one. Values in r²SCAN, PBEsol, LDA and HSE06 are each relaxed again in that functional, on its own lattice. Gaps are between the last filled and the first empty level on four k-points that include Γ, after a search for lower electronic states. Optical permittivities and Born charges are by perturbation theory, on k-points that our DFT code refines. The ions' harmonic response, the stiffness and the Berry phases are by finite differences on the k-point (¼, ¼, ¼), and in HSE06 on those four points.", "definitions": "Permittivities are relative and at fixed strain, stiffnesses are at fixed field, and piezoelectric constants are the proper ones. All are those of one domain, with no part from moving walls, hopping defects or a change of phase. Axes 1, 2 and 3 are x, y and z, which lie along or near each cell's a, b and c. In the polar phase a is the long axis, and c points along the polarisation as counted from the fluorite structure. The tetragonal phase has a cell like the fluorite's, and its fourfold axis is that of its largest shift, which is usually a. d33f is along c, with the plane across it clamped. A mean is a third of the trace. The effective polar frequency is that at which one vibration with all the Born charges' strength would give the ions' part of the permittivity. The shifts are means along axis 3, for a field or a strain along it, and linearity is tested only there. Coordinations are Hoppe's effective ones.", "known_errors": ["Mean errors of r²SCAN+rVV10 against measurements at room temperature, with marks that were set beforehand: monoclinic and polar fluorites' static permittivity, 17% on 4 values (mark 25%); bulk yttria-stabilised zirconia's static permittivity, 21% on 4 values (mark 20%) and 44% on 1 change with doping, which misses; doped tetragonal and cubic films' static permittivity, 41% on 6 values (mark 25%), which misses; yttria-stabilised zirconia's optical permittivity, 9% on 1 value (mark 10%).", "For HfO2 and its alloys alone, the sizes were off by these amounts: static permittivity −31 to +145% (8 values).", "For ZrO2 and its alloys alone, the sizes were off by these amounts: static permittivity −11 to +27% (6 values); optical permittivity +9% (1 value).", "Laboratories differ by up to about half on these permittivities. Stiffnesses, piezoelectric constants, strained films and uncompensated vacancies weren't checked against measurements.", "Against denser k-meshes, in one or two doped cells, the semilocal permittivities, stiffnesses and e33 moved by 0.2% at most, and the shears' e by under 2%, but the one k-point splits tetragonal HfO2's two equal principal values by up to 6%.", "In 16 polar cells VASP, along our DFT code's patterns of shifts, differed on average by 2.9% in the ions' part of ε33, 3.7% in e33 and 0.6% in C33.", "In 3 doped hafnias, the standard deviation between two or three quasi-random arrangements was 0 to 2% in the monoclinic phase's mean static permittivity, 1 to 5% in the polar one's, 18 to 39% in the tetragonal one's and 7 to 43% in e33.", "In 5 doped zirconias, the standard deviation between two or three quasi-random arrangements was 0 to 1% in the monoclinic phase's mean static permittivity, 1 to 10% in the polar one's, 2 to 7% in the tetragonal one's and 3 to 32% in e33."], "doubts": ["Some of these results are doubtful; see the notes after them."], "phases": {"polar orthorhombic (Pca2₁)": {"mean_static_permittivity": {"r²SCAN+rVV10": 22.3, "r²SCAN": 22.9, "PBEsol": 23.6, "LDA": 22.6, "HSE06": 22.1}, "static_permittivity_11_22_33": {"r²SCAN+rVV10": [19.9, 22.3, 24.7], "r²SCAN": [20.5, 23.4, 24.7], "PBEsol": [21.2, 24.1, 25.4], "LDA": [20.2, 22.7, 24.9], "HSE06": [19.7, 22.6, 24.2]}, "mean_optical_permittivity": {"r²SCAN+rVV10": 4.62, "r²SCAN": 4.6, "PBEsol": 5.02, "LDA": 5.04, "HSE06": 4.31}, "e33_C_per_m2": {"r²SCAN+rVV10": -1.45, "r²SCAN": -1.1, "PBEsol": -1.2, "LDA": -1.55, "HSE06": -1.0}, "e31_C_per_m2": {"r²SCAN+rVV10": -1.27, "r²SCAN": -1.43, "PBEsol": -1.13, "LDA": -0.89, "HSE06": -1.36}, "e32_C_per_m2": {"r²SCAN+rVV10": -2.24, "r²SCAN": -1.95, "PBEsol": -1.99, "LDA": -2.27, "HSE06": -1.77}, "e15_C_per_m2": {"r²SCAN+rVV10": -0.14, "r²SCAN": -0.24, "PBEsol": -0.14, "LDA": -0.02, "HSE06": -0.25}, "e24_C_per_m2": {"r²SCAN+rVV10": 0.51, "r²SCAN": 0.5, "PBEsol": 0.57, "LDA": 0.6, "HSE06": 0.44}, "d33_pm_per_V": {"r²SCAN+rVV10": -2.1, "r²SCAN": -1.0, "PBEsol": -1.5, "LDA": -2.8, "HSE06": -0.8}, "d31_pm_per_V": {"r²SCAN+rVV10": -0.5, "r²SCAN": -2.0, "PBEsol": -0.6, "LDA": 1.3, "HSE06": -2.1}, "d32_pm_per_V": {"r²SCAN+rVV10": -6.2, "r²SCAN": -4.7, "PBEsol": -5.5, "LDA": -6.9, "HSE06": -4.0}, "d15_pm_per_V": {"r²SCAN+rVV10": -1.4, "r²SCAN": -3.1, "PBEsol": -1.7, "LDA": 0.3, "HSE06": -3.5}, "d24_pm_per_V": {"r²SCAN+rVV10": 6.0, "r²SCAN": 6.0, "PBEsol": 7.2, "LDA": 7.2, "HSE06": 5.3}, "d33f_pm_per_V": {"r²SCAN+rVV10": -4.01, "r²SCAN": -2.98, "PBEsol": -3.42, "LDA": -4.35, "HSE06": -2.63}, "C11_C22_C33_GPa": {"r²SCAN+rVV10": [383, 341, 370], "r²SCAN": [361, 355, 377], "PBEsol": [363, 338, 361], "LDA": [398, 343, 370], "HSE06": [354, 370, 385]}, "C23_C13_C12_GPa": {"r²SCAN+rVV10": [110, 118, 142], "r²SCAN": [118, 111, 135], "PBEsol": [115, 117, 141], "LDA": [115, 133, 159], "HSE06": [122, 107, 134]}, "C44_C55_C66_GPa": {"r²SCAN+rVV10": [85, 79, 111], "r²SCAN": [83, 73, 106], "PBEsol": [79, 72, 105], "LDA": [84, 80, 112], "HSE06": [84, 70, 105]}, "Hill_bulk_and_shear_moduli_GPa": {"r²SCAN+rVV10": [202, 101], "r²SCAN": [202, 99], "PBEsol": [200, 95], "LDA": [212, 100], "HSE06": [204, 99]}, "gap_eV": {"r²SCAN+rVV10": 4.33, "r²SCAN": 4.37, "PBEsol": 3.85, "LDA": 3.82, "HSE06": 5.5}, "lattice_constants_A": {"r²SCAN+rVV10": [5.242, 5.036, 5.094], "r²SCAN": [5.256, 5.052, 5.11], "PBEsol": [5.237, 5.038, 5.093], "LDA": [5.191, 4.996, 5.047], "HSE06": [5.253, 5.059, 5.112]}, "what_explains_them_in_r²SCAN+rVV10": {"volume_per_cation_site_A3": 33.62, "density_g_per_cm3": 10.067, "by_element": {"Sr": {"coordination": 6.3, "bond_A": 2.446, "bader_charge_e": 1.59, "mean_born_charge_e": 2.62, "shift_against_O_pm_per_MV_per_cm": 1.01, "shift_against_O_pm_per_percent_of_strain": -1.91}, "Hf": {"coordination": 6.6, "bond_A": 2.125, "bader_charge_e": 2.72, "mean_born_charge_e": 5.16, "shift_against_O_pm_per_MV_per_cm": 0.89, "shift_against_O_pm_per_percent_of_strain": -1.06}, "O": {"coordination": 3.3, "bond_A": 2.128, "bader_charge_e": -1.37, "mean_born_charge_e": -2.58}}, "largest_shear_stress_that_the_held_shape_leaves_GPa": 1.0, "anions'_mean_polar_shift_A": 0.255, "vacancies'_and_guest_anions'_sites": [{"what": "anion vacancy", "bonded_sites": ["Hf", "Hf", "Sr"], "nearest_dopant_A": 2.0, "nearest_vacancy_A": 2.7}, {"what": "anion vacancy", "bonded_sites": ["Hf", "Sr", "Sr"], "nearest_dopant_A": 2.0, "nearest_vacancy_A": 2.7}], "effective_polar_frequency_per_cm": 291, "ions'_part_of_the_permittivity_33": {"linear": 20.1, "between fields of ±1 MV/cm": 20.2}, "with_the_ions_clamped": {"e33_C_per_m2": 0.51, "C33_GPa": 426}, "ions'_part_of_e33_C_per_m2": {"linear": -1.95, "between strains of ±0.5%": -1.97}}}, "tetragonal (P4₂/nmc)": {"mean_static_permittivity": {"r²SCAN+rVV10": 29.1, "r²SCAN": 30.2, "PBEsol": 31.2, "LDA": 27.5, "HSE06": 28.9}, "static_permittivity's_principal_values": {"r²SCAN+rVV10": [25.4, 28.6, 33.2], "r²SCAN": [25.4, 28.8, 36.4], "PBEsol": [26.9, 30.3, 36.5], "LDA": [25.1, 27.8, 29.7], "HSE06": [24.5, 27.7, 34.5]}, "mean_optical_permittivity": {"r²SCAN+rVV10": 4.64, "r²SCAN": 4.61, "PBEsol": 5.03, "LDA": 5.06, "HSE06": 4.33}, "Hill_bulk_and_shear_moduli_GPa": {"r²SCAN+rVV10": [211, 77]}, "gap_eV": {"r²SCAN+rVV10": 4.61, "r²SCAN": 4.62, "PBEsol": 4.07, "LDA": 4.04, "HSE06": 5.8}, "lattice_constants_A": {"r²SCAN+rVV10": [5.146, 5.095, 5.108], "r²SCAN": [5.168, 5.111, 5.121], "PBEsol": [5.142, 5.094, 5.106], "LDA": [5.091, 5.05, 5.062], "HSE06": [5.165, 5.112, 5.121]}, "share_of_Hf_and_Zr_with_eight_bonds_of_those_that_vacancies_allow": {"r²SCAN+rVV10": 0.27, "r²SCAN": 0.22, "PBEsol": 0.27, "LDA": 0.27, "HSE06": 0.22}, "what_explains_them_in_r²SCAN+rVV10": {"volume_per_cation_site_A3": 33.48, "density_g_per_cm3": 10.109, "by_element": {"Sr": {"coordination": 7.6, "bond_A": 2.516, "bader_charge_e": 1.61, "mean_born_charge_e": 2.6, "shift_against_O_pm_per_MV_per_cm": 1.05}, "Hf": {"coordination": 6.6, "bond_A": 2.131, "bader_charge_e": 2.73, "mean_born_charge_e": 5.2, "shift_against_O_pm_per_MV_per_cm": 1.01}, "O": {"coordination": 3.3, "bond_A": 2.136, "bader_charge_e": -1.37, "mean_born_charge_e": -2.6}}, "largest_shear_stress_that_the_held_shape_leaves_GPa": 1.1, "anions'_mean_tetragonal_shift_along_a_b_c_A": [0.16, 0.01, 0.01], "vacancies'_and_guest_anions'_sites": [{"what": "anion vacancy", "bonded_sites": ["Hf", "Hf", "Hf", "Sr"], "nearest_dopant_A": 2.1, "nearest_vacancy_A": 5.7}, {"what": "anion vacancy", "bonded_sites": ["Hf", "Hf", "Hf", "Hf"], "nearest_dopant_A": 4.2, "nearest_vacancy_A": 5.7}], "effective_polar_frequency_per_cm": 248, "ions'_part_of_the_permittivity_33": {"linear": 24.7, "between fields of ±1 MV/cm": 24.9}}}, "monoclinic (P2₁/c)": {"mean_static_permittivity": {"r²SCAN+rVV10": 17.1, "r²SCAN": 17.5, "PBEsol": 18.0, "LDA": 17.2, "HSE06": 16.8}, "static_permittivity's_principal_values": {"r²SCAN+rVV10": [14.7, 17.5, 19.0], "r²SCAN": [15.1, 17.9, 19.4], "PBEsol": [15.5, 18.4, 20.1], "LDA": [14.7, 17.6, 19.2], "HSE06": [14.8, 17.1, 18.5]}, "mean_optical_permittivity": {"r²SCAN+rVV10": 4.47, "r²SCAN": 4.44, "PBEsol": 4.83, "LDA": 4.87, "HSE06": 4.17}, "Hill_bulk_and_shear_moduli_GPa": {"r²SCAN+rVV10": [191, 94]}, "gap_eV": {"r²SCAN+rVV10": 4.43, "r²SCAN": 4.48, "PBEsol": 3.94, "LDA": 3.89, "HSE06": 5.57}, "lattice_constants_A": {"r²SCAN+rVV10": [5.282, 5.14, 5.188], "r²SCAN": [5.303, 5.158, 5.196], "PBEsol": [5.283, 5.142, 5.189], "LDA": [5.228, 5.095, 5.15], "HSE06": [5.309, 5.168, 5.192]}, "what_explains_them_in_r²SCAN+rVV10": {"angles_deg": [90.0, 90.0, 100.0], "volume_per_cation_site_A3": 34.68, "density_g_per_cm3": 9.759, "by_element": {"Sr": {"coordination": 4.8, "bond_A": 2.36, "bader_charge_e": 1.57, "mean_born_charge_e": 2.7, "shift_against_O_pm_per_MV_per_cm": 0.67}, "Hf": {"coordination": 6.7, "bond_A": 2.126, "bader_charge_e": 2.72, "mean_born_charge_e": 5.07, "shift_against_O_pm_per_MV_per_cm": 0.5}, "O": {"coordination": 3.4, "bond_A": 2.132, "bader_charge_e": -1.37, "mean_born_charge_e": -2.54}}, "largest_shear_stress_that_the_held_shape_leaves_GPa": 0.7, "vacancies'_and_guest_anions'_sites": [{"what": "anion vacancy", "bonded_sites": ["Hf", "Sr", "Sr"], "nearest_dopant_A": 2.1, "nearest_vacancy_A": 2.6}, {"what": "anion vacancy", "bonded_sites": ["Hf", "Sr", "Sr"], "nearest_dopant_A": 2.1, "nearest_vacancy_A": 2.6}], "effective_polar_frequency_per_cm": 337, "ions'_part_of_the_permittivity_33": {"linear": 13.0, "between fields of ±1 MV/cm": 13.0}}}}, "changes": {"from": "HfO2 with Sr on 6.25% of the cation sites and compensating vacancies on 3.12% of the O sites, stress-free", "the polar phase's mean static permittivity": {"r²SCAN+rVV10": 1.1, "r²SCAN": 0.9, "PBEsol": 1.1, "LDA": 1.4, "HSE06": 0.8, "methods_agree_on_the_sign": "yes"}, "the polar phase's e33, in C/m²": {"r²SCAN+rVV10": -0.05, "r²SCAN": 0.16, "PBEsol": 0.1, "LDA": -0.08, "HSE06": 0.23, "methods_agree_on_the_sign": "no"}, "the polar phase's d33 with its plane clamped, in pm/V": {"r²SCAN+rVV10": -0.14, "r²SCAN": 0.49, "PBEsol": 0.33, "LDA": -0.29, "HSE06": 0.71, "methods_agree_on_the_sign": "no"}, "the tetragonal phase's mean static permittivity": {"r²SCAN+rVV10": -4.5, "r²SCAN": 0.3, "PBEsol": -1.2, "LDA": -7.8, "HSE06": 0.2, "methods_agree_on_the_sign": "too close to tell", "note": "In at least one method the other case's tetragonal cell is far from its pure phase."}, "the monoclinic phase's mean static permittivity": {"r²SCAN+rVV10": -0.5, "r²SCAN": -0.6, "PBEsol": -0.6, "LDA": -1.2, "HSE06": -0.7, "methods_agree_on_the_sign": "yes"}}, "r²SCAN+rVV10_structure_of_the_polar_phase": {"cell_A": [[10.484, 0.0, 0.0], [0.0, 10.072, 0.0], [0.0, 0.0, 10.188]], "fractional_positions": {"Sr": "0.9940 0.0113 0.0057; 0.2518 0.2389 0.0011", "Hf": "0.9781 0.9928 0.4981; 0.0134 0.7612 0.7521; 0.0141 0.7564 0.2440; 0.9872 0.4871 0.9986; 0.9804 0.4945 0.4994; 0.0138 0.2627 0.7430; 0.0101 0.2693 0.2588; 0.7682 0.9895 0.7469; 0.7638 0.9905 0.2496; 0.7428 0.7568 0.9998; 0.7322 0.7603 0.4985; 0.7665 0.4916 0.7497; 0.7628 0.4933 0.2488; 0.7301 0.2605 0.9991; 0.7266 0.2581 0.4995; 0.5039 0.9863 0.9868; 0.4811 0.9915 0.4984; 0.5175 0.7557 0.7475; 0.5146 0.7587 0.2462; 0.4860 0.4947 0.0007; 0.4811 0.4942 0.5003; 0.5147 0.2615 0.7558; 0.5106 0.2601 0.2545; 0.2637 0.9860 0.7455; 0.2592 0.9772 0.2593; 0.2344 0.7571 0.9914; 0.2298 0.7535 0.5019; 0.2651 0.4902 0.7564; 0.2637 0.4916 0.2479; 0.2383 0.2672 0.5149", "O": "0.8666 0.8520 0.8695; 0.8799 0.8544 0.6234; 0.8659 0.8556 0.3769; 0.8748 0.8443 0.1319; 0.9317 0.5886 0.8170; 0.8139 0.5902 0.5663; 0.9333 0.5861 0.3170; 0.8147 0.5812 0.0680; 0.8639 0.3519 0.8743; 0.8801 0.3568 0.6204; 0.8598 0.3570 0.3744; 0.8872 0.3442 0.1216; 0.9202 0.0996 0.7951; 0.8098 0.0881 0.5603; 0.9309 0.0908 0.3134; 0.7941 0.0967 0.0796; 0.6242 0.8886 0.8690; 0.6305 0.8956 0.6201; 0.6112 0.8944 0.3702; 0.6357 0.8926 0.1205; 0.6817 0.6564 0.8183; 0.5659 0.6590 0.5695; 0.6809 0.6611 0.3179; 0.5679 0.6632 0.0705; 0.6190 0.3966 0.8761; 0.6296 0.3931 0.6275; 0.6123 0.3966 0.3765; 0.6362 0.3894 0.1269; 0.6677 0.1494 0.8317; 0.5603 0.1588 0.5758; 0.6714 0.1563 0.3253; 0.5345 0.1621 0.0738; 0.3762 0.8554 0.8763; 0.3824 0.8561 0.6244; 0.3661 0.8474 0.3767; 0.3868 0.8937 0.1235; 0.4291 0.5980 0.8250; 0.3155 0.5901 0.5753; 0.4322 0.5924 0.3247; 0.3209 0.6021 0.0788; 0.3787 0.3675 0.8713; 0.3806 0.3550 0.6279; 0.3598 0.3549 0.3787; 0.3927 0.3746 0.1358; 0.4157 0.0986 0.8354; 0.3119 0.0877 0.5644; 0.4116 0.0974 0.3231; 0.1292 0.8889 0.8664; 0.1283 0.8945 0.6199; 0.1144 0.8971 0.3740; 0.1476 0.8762 0.1295; 0.1793 0.6553 0.8209; 0.0629 0.6596 0.5711; 0.1786 0.6553 0.3271; 0.0638 0.6593 0.0649; 0.1134 0.3926 0.8722; 0.1321 0.3995 0.6263; 0.1188 0.3821 0.3811; 0.1213 0.4020 0.1333; 0.1685 0.1506 0.7944; 0.0653 0.1672 0.5424; 0.1601 0.1426 0.2062"}}, "notes_on_the_results": {"doubts": ["In every method the tetragonal cell has distorted with the cell's own period, and only 22 to 27% of the Hf and Zr that could have eight bonds keep them. That can halve its permittivity."]}, "run_times": ["one phase's search with PET-MAD, and its r²SCAN+rVV10 relaxations in our DFT code, 6 runs (94 atoms): 538 to 4,330 s each on 8 vCPUs (AMD EPYC, Intel Xeon).", "r²SCAN+rVV10 relaxations and responses to fields and strains, for 3 phases, in our DFT code (94 atoms): 7,816 s on 16 vCPUs (Intel Xeon).", "the phases relaxed again in r²SCAN, in our DFT code, with steps from PET-MAD (94 atoms): 234 s on 8 vCPUs (Intel Xeon).", "r²SCAN relaxations and responses to fields and strains, for 3 phases, in our DFT code (94 atoms): 6,395 s on 16 vCPUs (Intel Xeon).", "the phases relaxed again in PBEsol, in our DFT code, with steps from PET-MAD (94 atoms): 410 s on 8 vCPUs (Intel Xeon).", "PBEsol relaxations and responses to fields and strains, for 3 phases, in our DFT code (94 atoms): 1,199 s on 16 vCPUs (AMD EPYC).", "the phases relaxed again in LDA, in our DFT code, with steps from PET-MAD (94 atoms): 192 s on 8 vCPUs (AMD EPYC).", "LDA relaxations and responses to fields and strains, for 3 phases, in our DFT code (94 atoms): 3,534 s on 16 vCPUs (Intel Xeon Platinum 8488C).", "HSE06 relaxations and responses to fields and strains, for 3 phases, in our DFT code (94 atoms): 25,153 s on 16 vCPUs (Intel Xeon 6975P-C)."]}